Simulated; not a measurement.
{"formula": "Cu2GaAlSe4", "space_group": "I-42m", "property": "point defect", "of": {"defect": "Mg on Cu's site"}, "method": {"name": "r²SCAN supercell at one k-point, searched from several starting structures in PBEsol, corrected for its size, and set against HSE06's band edges", "program": "VASP 6.6.1, with our DFT code for the band edges and the permittivity, and pydefect 0.10.1 for the correction"}, "notes": ["Charges from +1 to −1 were calculated, in a supercell of 48 atoms whose images lie 10.4 Å apart. There, at one mean-value k-point, away from Γ, VASP relaxed eleven defect structures with PBEsol, and then, with r²SCAN, the best at each charge that the defect held. A relaxation stops, often at its first step in the second functional, once it is predicted to gain under 4 meV more in the first or 8 meV in the second, and that gain is counted. One that runs out of steps may have up to 50 meV left. The size correction (after Kumagai and Oba) uses a static permittivity of 9.9 to 10.7 by axis.", "Only the nearest neighbours are listed, so longer bonds may be left out.", "The remaining notes are on the crystal's structure and ground state.", "r²SCAN puts Cu's and Ag's filled d levels too high, so such a compound's gap is typically 0.6 to 1.1 eV too narrow, and can close."], "caution": "Some of these results are doubtful; see the notes after them.", "values": {"host_band_gap_eV": 1.37, "stable_charges": [1, 0], "transition_levels": [{"charges": "+1/0", "above_valence_band_eV": 1.35, "below_conduction_band_eV": 0.02, "kind": "shallow donor"}], "formation_energy_with_fermi_level_at_valence_band_top_eV": {"+1": -0.14, "0": 1.21}, "formation_energy_with_fermi_level_in_mid_gap_eV": 0.55, "growth_for_these_energies": {"favours_the_defect": "most", "chemical_potentials_from_elements_at_0_K_eV": {"Mg": -2.15, "Cu": 0.0}, "in_equilibrium_with": ["the phases into which the crystal would decompose, in its place", "elemental Cu", "solid CuAlSe₂ from the Materials Project", "solid MgAl₂Se₄ (structure by analogy)"]}}, "structure": {"cell": {"a": 5.542, "c": 11.294}, "sites": [["Cu", "4d", 0, 0.5, 0.25], ["Ga", "2a", 0, 0, 0], ["Al", "2b", 0, 0, 0.5], ["Se", "8i", 0.2481, 0.2481, 0.3728]], "relaxed_in": "r²SCAN", "starting_structure": "a calculated one from the Alexandria database"}, "ground_state": {"method": "r²SCAN", "program": "our DFT code", "energy_above_hull_meV_per_atom": 13, "magnetic_order": "none"}, "notes_on_the_results": {"notes": ["Aligned by the mean electrostatic potential, HSE06's valence-band top lies 0.63 eV below r²SCAN's, and its conduction-band bottom 0.12 eV above r²SCAN's, whose gap is 0.62 eV with the supercell's settings. Unless it is said below, a deep level stays put while those edges move, so its depth changes by that edge's shift.", "The level (+1/0) is shallow: no deeper state of its electron was found by a search that began in PBEsol, and a hydrogen-like model with a calculated band mass of 0.14 free-electron masses binds it by roughly 0.018 eV.", "At a charge of +1, it has 4 Se at 2.51 Å, where Cu had 4 Se at 2.40 Å.", "These energies put the crystal 13 meV per atom above its competing phases of other formulas, which is within the functional's error, so it is taken as level with them, which narrows the chemical potentials' range or fixes them.", "At a charge of −1 the extra electrons spread widely from each of the search's usual starting structures that settled in PBEsol, whose conduction band lies too low. So four distorted starting structures were relaxed again at a k-point where that band lies 0.27 eV higher. The lowest structure that kept those electrons localised was relaxed in r²SCAN at the usual k-point, and kept them there too.", "With the Fermi level at the valence-band top, the formation energy is 3.44 eV at a charge of −1. By these runs that charge is never stable, and in a larger cell the defect may not keep it.", "With the Fermi level less than 0.14 eV above the valence-band top its energy is below zero, so it would form until it had pushed the Fermi level back.", "The remaining notes are on the crystal's structure and ground state.", "Another structure of this formula, one from the Materials Project in space group I-4, lies 12 meV per atom below the crystal."], "on_the_method": {"known_error": "Twenty donors' levels were 0.15 eV from measured ones on average, but the seven deeper than 0.1 eV were 0.4 off and the worst 1.4; formation energies were 0.5 eV off for Schottky and Frenkel pairs, nearly all in halides, and a like calculation of neutral oxygen vacancies was 0.8 eV off."}}, "run_times": {"this_property": ["Our DFT code, r²SCAN single point (8 atoms, 75 k-points): 7 s on 4 vCPUs (AMD EPYC).", "Our DFT code, HSE06 single point with band energies (8 atoms, 5×5×5 k-mesh, bands at 1 k-point): 75 s on 16 vCPUs (AMD EPYC).", "Our DFT code, r²SCAN single point with band energies (8 atoms, 147 k-points, bands at 4 k-points): 8 s on 4 vCPUs (AMD EPYC).", "Our DFT code, r²SCAN DFPT Γ-point phonons, permittivity and Born charges with their ground state (8 atoms, 245 k-points, further k-points of its own for the field's response): 2.5 min on 16 vCPUs (Intel Xeon).", "pydefect, finite-size charge corrections, 18 runs: 2 to 3 s each on 4 vCPUs (AMD EPYC), summing to 42 s.", "Its runs, timed or not, include those on the perfect crystal, and any on an element, but not those behind its hull of competing phases."]}}